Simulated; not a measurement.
{"formula": "Tb2S3", "space_group": "Pnma", "property": "orbital make-up of the electronic states", "method": {"name": "r²SCAN, with Löwdin's projections of the states", "program": "our DFT code", "known_error": "In our tests on 61 crystals, our DFT code and VASP agreed within 0.05 eV on a centre and 1 point on a share nine times in ten, but another choice of orbitals often changes a share by 10 to 60% of itself, and typically moves a centre by 0.1 eV, or by 0.3 for an early metal's d and 0.7 for a metal's p."}, "notes": ["Our DFT code projects the states on free atoms' orbitals, made orthogonal by Löwdin's method, and our own script averages over energy, so counts and shares are approximate.", "A shell's centre is the mean energy of the middle 80% of its filled states, over all its element's atoms, and its marks are the means around their 10% and 90% points. Its count includes its share of the bonds, so a formally empty shell has one too.", "Energies are from the valence-band top, and states are counted down to −17 eV. A shell may have gaps between its marks, so its centre is a mean and needn't be a level. Weight in a distant band can pull a mark far out, and the centre too.", "The shares of the highest filled and the lowest empty state are means over any states that are degenerate with them. Those within 0.3 eV can differ, since a flatter band nearby can outweigh that state.", "The rest of the states lies in shells that aren't named, such as most elements' outer s, or in no orbital, as between the atoms. Most metals' empty p shells aren't projected on, so their neighbours' counts and shares take in part of that weight.", "The d shell of Tb is wide enough to take in part of the neighbours' states, so its weight in the filled states can be too high.", "The remaining notes are on the crystal's structure and ground state.", "Tb is calculated as trivalent, with its 4f electrons held in the core, so their moment and levels are left out. Its PAW file is pslibrary's, regenerated with an added f projector that was set by agreement with VASP."], "values": {"filled_shells": {"Tb 5d": {"electrons_per_atom": 1.8, "centre_eV": null, "lower_mark_eV": null, "upper_mark_eV": -1.1}, "S 3p": {"electrons_per_atom": 4.7, "centre_eV": -2.32, "lower_mark_eV": -4.0, "upper_mark_eV": -0.8}}, "shares_within_0.3_eV_of_the_valence_band_top_percent": {"S 3p": 89, "Tb 5d": 9, "the rest": 3}, "shares_within_0.3_eV_of_the_conduction_band_bottom_percent": {"Tb 5d": 84, "S 3p": 9, "the rest": 6}, "shares_of_the_highest_filled_state_percent": {"S 3p": 90, "Tb 5d": 7, "the rest": 2}, "shares_of_the_lowest_empty_state_percent": {"Tb 5d": 87, "S 3p": 6, "the rest": 6}}, "structure": {"cell": {"a": 10.676, "b": 3.886, "c": 10.503}, "sites": [["Tb", "4c", 0.01, 0.25, 0.1866], ["Tb", "4c", 0.1919, 0.25, 0.504], ["S", "4c", 0.1193, 0.25, 0.9444], ["S", "4c", 0.2724, 0.25, 0.1961], ["S", "4c", 0.454, 0.25, 0.8731]], "relaxed_in": "r²SCAN", "starting_structure": "a calculated one from the Materials Project"}, "ground_state": {"method": "r²SCAN", "program": "our DFT code", "energy_above_hull_meV_per_atom": 0, "magnetic_order_without_4f_moments": "none"}, "notes_on_the_results": {"notes": ["Part of Tb 5d lies far down, among the s bands, which pull its lower mark down to −11.9 eV, and can pull its centre too, which comes out at −3.64 eV, so neither is given as a value.", "The remaining notes are on the crystal's structure and ground state.", "At its size, the gap in r²SCAN is typically 20 to 40% too narrow, by our tests, and can be under half the real one."]}, "run_times": {"this_property": ["Our DFT code, r²SCAN single point with density of states (20 atoms, 72 k-points, 504-point k-mesh for the density of states): 44 s on 16 vCPUs (AMD EPYC)."]}}